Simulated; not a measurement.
{"formula": "La2Pd6P", "space_group": "R-3m", "property": "relaxed structure and formation energy", "method": {"name": "r²SCAN", "program": "dft", "known_error": "On alloys and other crystals with few anions or none in our tests, it missed measured formation enthalpies by 0.05 eV per atom and volumes by 1.5% on average. Its competing phases and elements may have used one too. Put on one zero, their energies agreed within 0.13 meV per atom in nine of ten, but about one magnetic run in fifty ended in another state."}, "notes": ["A learned potential took the relaxation's first steps, and DFT finished it. No distortion of lower symmetry was looked for, except any that an order of spins or orbitals brings, so the crystal may be unstable against one.", "The hull is built from a list of measured and predicted phases of these elements, in the same method. Most of those were relaxed by a learned potential and then loosely by DFT, which in a few left the potential's cell as it was.", "In our tests the cohesive energies of 22 transition metals missed by 0.4 eV per atom on average, and a compound carries its elements' errors in proportion.", "The states at the Fermi level are averaged over about 0.1 eV.", "The formation energy is relative to double hcp La, fcc Pd (ferromagnetic in r²SCAN, unlike the real metal; the moments lower that metal by about 10 meV per Pd atom) and black P (measured enthalpies usually start from red P or else from white P, which lies higher).", "Our list of phases has no other structure of this formula, so none was compared."], "structure": {"cell": {"a": 5.811, "c": 17.119}, "sites": [["La", "6c", 0, 0, 0.2669], ["Pd", "18h", 0.1638, 0.8362, 0.566], ["P", "3a", 0, 0, 0]], "relaxed_in": "r²SCAN", "before_relaxation": {"source": "a calculated one from the Alexandria database", "space_group": "R-3m", "cell": {"a": 5.886, "c": 16.993}, "sites": [["La", "6c", 0, 0, 0.2657], ["Pd", "18h", 0.1634, 0.8366, 0.5672], ["P", "3a", 0, 0, 0]]}}, "values": {"formation_energy_eV_per_atom": -0.891, "energy_above_hull_meV_per_atom": 28, "cohesive_energy_eV_per_atom": 4.87, "band_gap_eV": 0.0, "states_at_fermi_level_per_eV_per_atom": 0.56, "unenhanced_sommerfeld_coefficient_mJ_per_K2_per_mol_of_atoms": 1.32, "density_g_per_cm3": 9.43, "volume_Å3_per_atom": 18.54, "magnetic_order": "none", "dimensions_of_bonding": 3, "is_polar": false, "nearest_neighbours_Å": {"Pd–P": 2.43, "La–Pd": 2.96}, "neighbours": {"La": "12 Pd (6 at 2.96, 3 at 3.30 and 3 at 3.32 Å)", "Pd": "1 P at 2.43 Å, 6 Pd (2 at 2.80, 2 at 2.85 and 2 at 2.96 Å) and 4 La (2 at 2.96, 1 at 3.30 and 1 at 3.32 Å)", "P": "6 Pd at 2.43 Å"}, "lowest_mixture_of_other_formulas": [{"formula": "La2Pd8P", "space_group": "Amm2", "share_of_atoms": 0.489, "formation_energy_eV_per_atom": -0.81, "structure_is_from": "OQMD"}, {"formula": "La4Pd12P", "space_group": "I4mm", "share_of_atoms": 0.378, "formation_energy_eV_per_atom": -0.875, "structure_is_by_analogy": true}, {"formula": "LaPdP", "space_group": "P6_3/mmc", "share_of_atoms": 0.133, "formation_energy_eV_per_atom": -1.442, "structure_is_from": "the Materials Project"}], "energy_above_that_mixture_meV_per_atom": 28}, "notes_on_the_results": {"notes": ["The relaxed crystal is itself among the listed phases, one from Alexandria.", "No lower state came from starting with parallel spins."]}, "run_times": {"relaxation_and_ground_state": ["The learned potential PET-MAD, first guess at the structure, which DFT may not use (9 atoms): 11 s on 4 vCPUs (AMD EPYC).", "r²SCAN single point, 5 runs (9 atoms): from 10 s (200 k-points, light settings) to 21 s (675 k-points) on 4 vCPUs (AMD EPYC), summing to 73 s.", "r²SCAN relaxation (9 atoms, 245 k-points, 6 steps): 7 s on 16 vCPUs (AMD EPYC).", "r²SCAN single point with band energies (9 atoms, 320 k-points, bands at 165 k-points): 9 s on 16 vCPUs (AMD EPYC).", "Together these used 9.9 vCPU-minutes."]}}